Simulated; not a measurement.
{"formula": "SrVAsO6", "space_group": "P-31c", "property": "dielectric response", "method": {"name": "r²SCAN perturbation theory, at 0 K", "program": "dft"}, "notes": ["The indices and the reflectance, at normal incidence, hold well below the gap and above the vibrations, and the polarisability is by Clausius and Mossotti's relation. A single permittivity is a mean over directions, and the single index and the reflectance follow from the mean electronic permittivity. The principal indices are listed lowest first, and the birefringence is their spread.", "Tensors have x along a and y in the plane of a and b, and a Born tensor is that of the atom at its site's listed position, with a row for each direction of the field.", "The listed frequencies are harmonic, at Γ and transverse, with each degenerate set given once, and a negative one is imaginary. Stability away from Γ wasn't calculated.", "The remaining notes are on the crystal's structure and ground state.", "The gap in r²SCAN is typically 20 to 30% too narrow, by our tests."], "values": {"static_permittivity": null, "electronic_permittivity": 4.46, "ionic_permittivity": null, "refractive_index": 2.11, "principal_refractive_indices": [1.81, 2.247, 2.247], "birefringence": 0.437, "reflectance_below_the_gap": 0.128, "electronic_polarisability_Å3_per_formula_unit": 14.6, "static_permittivity_tensor": null, "electronic_permittivity_tensor": [[5.05, 0, 0], [0, 5.05, 0], [0, 0, 3.28]], "born_charges_e": [{"site": "Sr", "mean": 2.78, "tensor": [[2.41, 0.2, 0], [-0.2, 2.41, 0], [0, 0, 3.51]]}, {"site": "V", "mean": 5.45, "tensor": [[6.42, 0, 0], [0, 6.42, 0], [0, 0, 3.5]]}, {"site": "As", "mean": 4.65, "tensor": [[6.15, 0, 0], [0, 6.15, 0], [0, 0, 1.64]]}, {"site": "O", "mean": -2.15, "tensor": [[-3.32, -0.63, 0.68], [-0.53, -1.68, -0.05], [0.53, -0.24, -1.44]]}], "infrared_active_frequencies_cm-1": [-72, 105, 127, 159, 203, 280, 311, 381, 460, 515, 540, 588, 627, 694], "permittivity_that_each_adds": null, "other_optical_frequencies_cm-1": [58, 75, 118, 194, 219, 282, 304, 315, 316, 380, 471, 523, 547, 591, 700, 701, 702, 730, 735, 736], "highest_polar_longitudinal_frequency_cm-1": 732}, "structure": {"cell": {"a": 4.949, "c": 10.742}, "sites": [["Sr", "2b", 0, 0, 0], ["V", "2c", "1/3", "2/3", 0.25], ["As", "2d", "2/3", "1/3", 0.25], ["O", "12i", 0.0063, 0.3917, 0.653]], "relaxed_in": "r²SCAN", "starting_structure": "a calculated one from the Alexandria database"}, "ground_state": {"method": "r²SCAN", "program": "dft", "energy_above_hull_meV_per_atom": 58, "magnetic_order": "none"}, "notes_on_the_results": {"notes": ["The static permittivity is too unsure to count as a result. A vibration at Γ is imaginary, at 72i cm⁻¹, so in r²SCAN the crystal would distort, unless zero-point motion or heat holds it. The ions' response holds only at a minimum. Moving the atoms along the vibration at 72i cm⁻¹ would lower the space group to P31c. From the electrons and the real vibrations alone, the static permittivity would be 21.2 in the plane of a and b and 6.44 along c, with a mean of 16.2. That leaves out a polar vibration that came out imaginary or at zero, so a real crystal's value may be far higher for a field along that vibration's dipole.", "The lowest optical vibration's kinetic energy is 44% As and 42% V, and the highest one's 100% O.", "The structure's symmetry forbids piezoelectricity."], "on_the_method": {"known_error": "In our tests against measurements, in r²SCAN, electronic permittivities under 5, in transition metals' compounds, were typically 10% off (4 crystals)."}}, "run_times": {"this_property": ["r²SCAN DFPT Γ-point phonons, permittivity and Born charges with their ground state (18 atoms, 75 k-points, further k-points of its own for the field's response): 67 s on 16 vCPUs (AMD EPYC)."]}}